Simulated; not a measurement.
{"formula": "MgCo5MnO12", "space_group": "P1", "property": "orbital make-up of the electronic states", "method": {"name": "r²SCAN+U+rVV10 (U = 2.3 eV on Co and 1.7 eV on Mn), with Löwdin's projections of the states", "program": "our DFT code", "known_error": "In our tests on eleven compounds of Cr to Ni, VASP's U, which acts on other orbitals than our DFT code's, gave the d states 1 to 9 points more of the valence edge, in one made the lowest empty state another band's, and moved the d states' centre up by up to 0.4 eV and the anion's p down by up to 0.6 in the five where those were compared, while another choice of orbitals often changes a share by 10 to 60% of itself."}, "notes": ["Our DFT code projects the states on free atoms' orbitals, made orthogonal by Löwdin's method, and our own script averages over energy, so counts and shares are approximate.", "A shell's centre is the mean energy of the middle 80% of its filled states, over all its element's atoms, and its marks are the means around their 10% and 90% points. Its count includes its share of the bonds, so a formally empty shell has one too.", "What a shell has below the lowest energy that is counted, as in the 2s bands of N, O and F, is left out, so its count can be short.", "Energies are from the valence-band top, and states are counted down to −12 eV. A shell may have gaps between its marks, so its centre is a mean and needn't be a level. Weight in a distant band can pull a mark far out, and the centre too.", "The U lowers the filled states of the shell that it acts on and raises the empty ones, so these figures depend on its size.", "The shares of the highest filled and the lowest empty state are means over any states that are degenerate with them. Those within 0.3 eV can differ, since a flatter band nearby can outweigh that state.", "The rest of the states lies in shells that aren't named, such as most elements' outer s, or in no orbital, as between the atoms. Most metals' empty p shells aren't projected on, so their neighbours' counts and shares take in part of that weight.", "The remaining notes are on the crystal's structure and ground state.", "In our tests on oxides, the gap in r²SCAN with a U missed measured ones by 0.5 eV on average, and was about as often too wide as too narrow.", "r²SCAN+U+rVV10 can choose the wrong magnetic order, or give one to a crystal that really has none."], "caution": "The crystal's structure or ground state is in some doubt; see the notes after the results.", "structure": {"cell": {"a": 4.849, "b": 4.844, "c": 9.372, "alpha": 84.97, "beta": 79.88, "gamma": 59.94}, "sites": [["Mg", "1a", -0.0035, -0.0007, 0.008], ["Co", "1a", 0.0934, 0.9984, 0.7277], ["Co", "1a", 0.4202, 0.332, 0.746], ["Co", "1a", 0.5801, 0.9959, 0.2693], ["Co", "1a", 0.7536, 0.6653, 0.7476], ["Co", "1a", 0.9135, 0.3313, 0.2721], ["Mn", "1a", 0.2481, 0.66, 0.2742], ["O", "1a", 0.0546, 0.3141, 0.8503], ["O", "1a", 0.1252, 0.6538, 0.6416], ["O", "1a", 0.2079, 0.3285, 0.3724], ["O", "1a", 0.2707, -0.001, 0.1594], ["O", "1a", 0.3667, 0.6806, 0.8509], ["O", "1a", 0.464, 1.0022, 0.6424], ["O", "1a", 0.5521, 0.6585, 0.3719], ["O", "1a", 0.6292, 0.3232, 0.1599], ["O", "1a", 0.7335, 1.0009, 0.8504], ["O", "1a", 0.7788, 0.3391, 0.6431], ["O", "1a", 0.8787, 0.0003, 0.3726], ["O", "1a", 0.9547, 0.6695, 0.1598]], "relaxed_in": "r²SCAN+U+rVV10 (U = 2.3 eV on Co and 1.7 eV on Mn)", "starting_structure": "a calculated one from the Materials Project"}, "values": {"filled_shells": {"Co 3d": {"electrons_per_atom": 7.0, "centre_eV": -2.89, "lower_mark_eV": -5.8, "upper_mark_eV": -0.5}, "Mn 3d": {"electrons_per_atom": 4.8, "centre_eV": -3.98, "lower_mark_eV": -6.3, "upper_mark_eV": -1.4}, "O 2p": {"electrons_per_atom": 4.9, "centre_eV": -3.2, "lower_mark_eV": -5.8, "upper_mark_eV": -0.7}}, "shares_within_0.3_eV_of_the_valence_band_top_percent": {"O 2p": 50, "Co 3d": 47, "Mn 3d": 1, "the rest": 2}, "shares_within_0.3_eV_of_the_conduction_band_bottom_percent": {"Co 3d": 78, "O 2p": 19, "Mn 3d": 2, "the rest": 2}, "shares_of_the_highest_filled_state_percent": {"O 2p": 53, "Co 3d": 44, "Mn 3d": 1, "the rest": 2}, "shares_of_the_lowest_empty_state_percent": {"Co 3d": 80, "O 2p": 14, "Mn 3d": 4, "the rest": 2}}, "ground_state": {"method": "r²SCAN+U+rVV10", "program": "our DFT code", "energy_above_hull_meV_per_atom": 133, "magnetic_order": "antiferromagnetic", "kind_of_order_is_decided_in_this_method": false}, "notes_on_the_results": {"notes": ["The remaining notes are on the crystal's structure and ground state.", "The magnetic order is undecided, since the lowest states are too close to rank with confidence.", "The gap depends on the order: in r²SCAN+U+rVV10 and on the same k-points, another state, with a net moment of 2.0 μB per formula unit, has a gap that is 0.10 eV narrower.", "The electrons with a U may settle in several states, and this is the lowest that a search found in this cell."]}, "run_times": {"this_property": ["Our DFT code, r²SCAN+U+rVV10 single point with density of states (38 atoms, 60 k-points, 576-point k-mesh for the density of states, spin-polarised): 9.2 min on 16 vCPUs (AMD EPYC)."]}}